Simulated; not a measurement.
{"formula": "Ti3Nb2Mn", "space_group": "P2_1/m", "property": "electric field gradients and quadrupole couplings", "method": {"name": "r²SCAN", "program": "dft", "known_error": "In our tests on 74 crystals, none a known magnet or with a U, 83 quadrupole couplings lay typically 10% from the measured ones, but small ones can be far off, and in four salts with nearly degenerate d orbitals Fe's Mössbauer splittings were mostly 1.6 to 3 times too large."}, "notes": ["The gradients are for atoms at rest. Vzz is the tensor's principal value of largest size. A coupling is the size of eQVzz/h, for the isotope's tabulated quadrupole moment Q (Stone, IAEA, INDC(NDS)-0833, 2021). A site's number counts its element's sites in the structure's order.", "The gradients are those of the magnetic state, whose order, uneven filling of the orbitals or slight distortion can give a site a gradient or an asymmetry that the structure's symmetry forbids. Where it makes a site's atoms differ, the largest is given. An NQR line leaves out the hyperfine field of that order, which would split it.", "The remaining notes are on the crystal's structure and ground state.", "r²SCAN can give a metal moments that are too large, or that the real one lacks, and can choose the wrong order."], "caution": "Some of these results are doubtful; see the notes after them.", "values": {"sites": {"Ti1": {"Vzz_1e21_V_per_m2": 1.17, "asymmetry": 0.26, "isotope": "49Ti", "quadrupole_coupling_size_MHz": 6.97, "highest_NQR_line_MHz": 1.48}, "Ti2": {"Vzz_1e21_V_per_m2": 0.39, "asymmetry": 0.8, "isotope": "49Ti", "quadrupole_coupling_size_MHz": 2.33, "highest_NQR_line_MHz": 0.465}, "Ti3": {"Vzz_1e21_V_per_m2": -0.34, "asymmetry": 0.71, "isotope": "49Ti", "quadrupole_coupling_size_MHz": 2.01, "highest_NQR_line_MHz": 0.408}, "Nb1": {"Vzz_1e21_V_per_m2": 3.39, "asymmetry": 0.73, "Vzz_axis": "at 66° to its shortest bond (to Nb)", "isotope": "93Nb", "quadrupole_coupling_size_MHz": 26.3, "highest_NQR_line_MHz": 4.18}, "Nb2": {"Vzz_1e21_V_per_m2": -3.36, "asymmetry": 0.49, "Vzz_axis": "along its bonds to Mn and Ti", "isotope": "93Nb", "quadrupole_coupling_size_MHz": 26.0, "highest_NQR_line_MHz": 4.25}, "Mn": {"Vzz_1e21_V_per_m2": -0.8, "asymmetry": 0.88, "isotope": "55Mn", "quadrupole_coupling_size_MHz": 6.39, "highest_NQR_line_MHz": 1.72}}}, "structure": {"cell": {"a": 5.555, "b": 4.557, "c": 7.989, "beta": 89.07}, "sites": [["Ti", "2e", 0.0005, 0.25, 0.2377], ["Ti", "2e", 0.3206, 0.25, 0.9221], ["Ti", "2e", 0.5002, 0.25, 0.2454], ["Nb", "2e", 0.1791, 0.25, 0.5826], ["Nb", "2e", 0.6784, 0.25, 0.5873], ["Mn", "2e", 0.8302, 0.25, 0.9227]], "relaxed_in": "r²SCAN", "starting_structure": "a calculated one from the Alexandria database"}, "ground_state": {"method": "r²SCAN", "program": "dft", "energy_above_hull_meV_per_atom": 28, "magnetic_order": "ferrimagnetic"}, "notes_on_the_results": {"notes": ["By Löwdin's projections, Nb1's d orbitals hold 4.56 electrons, and dxy + dx²−y² − (dxz + dyz)/2 − dz² is +0.02, with z along the axis of Vzz; Nb2's d orbitals hold 4.55 electrons, and dxy + dx²−y² − (dxz + dyz)/2 − dz² is +0.09, with z along the axis of Vzz. These counts move charge from anions to cations, so they compare only between sites with like neighbours, and to about 0.03 electron. A positive imbalance makes Vzz more positive, but uneven p orbitals, which aren't counted, often outweigh it.", "At Ti1, Ti2, Ti3 and Mn, a coarser mesh of k-points may change the gradient by up to a quarter, or by 0.04 × 10²¹ V/m² where it is small.", "Where the asymmetry is near 1, Vzz's sign and axis say little."]}, "run_times": {"this_property": ["r²SCAN single point with electric field gradients, 2 runs (12 atoms, spin-polarised): 63 s (450 k-points) and 1.8 min (896 k-points) on 16 vCPUs (AMD EPYC).", "r²SCAN single point (12 atoms, 450 k-points, spin-polarised): 68 s on 16 vCPUs (AMD EPYC).", "Together these used 63 vCPU-minutes."]}}